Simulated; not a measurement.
{"formula": "LaAuOTe", "space_group": "Cmme", "property": "dielectric response", "method": {"name": "r²SCAN perturbation theory, at 0 K", "program": "dft", "known_error": "In our tests against measurements, in r²SCAN, electronic permittivities over 5, in transition metals' compounds, were typically 16% too high (12 crystals), and static ones under 20 in those compounds were 13% off (10, mostly measured at room temperature)."}, "notes": ["In our tests on crystals that have gaps under 1.5 eV and no Pb or Bi, the electronic permittivity was up to 40% off.", "The indices and the reflectance, at normal incidence, hold well below the gap and above the vibrations, and the polarisability is by Clausius and Mossotti's relation. A single permittivity is a mean over directions, and the single index and the reflectance follow from the mean electronic permittivity. The principal indices are listed lowest first, and the birefringence is their spread.", "Tensors have x along a and y in the plane of a and b, and a Born tensor is that of the atom at its site's listed position, with a row for each direction of the field.", "The listed frequencies are harmonic, at Γ and transverse, with each degenerate set given once. Stability away from Γ wasn't calculated.", "The values leave out spin–orbit coupling.", "The remaining notes are on the crystal's structure and ground state.", "With spin–orbit coupling a gap in r²SCAN is usually too narrow, so it needn't be nearer the real one than the gap without."], "caution": "Some of these results are doubtful; see the notes after them.", "values": {"static_permittivity": 18.4, "electronic_permittivity": 8.49, "ionic_permittivity": 9.91, "refractive_index": 2.91, "principal_refractive_indices": [2.782, 2.919, 3.036], "birefringence": 0.254, "reflectance_below_the_gap": 0.239, "electronic_polarisability_Å3_per_formula_unit": 15.8, "static_permittivity_tensor": [[19.0, 0, 0], [0, 19.4, 0], [0, 0, 16.8]], "electronic_permittivity_tensor": [[9.22, 0, 0], [0, 8.52, 0], [0, 0, 7.74]], "born_charges_e": [{"site": "La", "mean": 4.85, "tensor": [[4.71, 0, 0], [0, 4.56, 0], [0, 0, 5.27]]}, {"site": "Au", "mean": 0.72, "tensor": [[0.73, 0, 0.8], [0, 0.73, 0], [0.31, 0, 0.72]]}, {"site": "O", "mean": -3.55, "tensor": [[-3.25, 0, 0], [0, -3.28, 0], [0, 0, -4.13]]}, {"site": "Te", "mean": -2.02, "tensor": [[-2.18, 0, 0], [0, -2.01, 0], [0, 0, -1.87]]}], "infrared_active_frequencies_cm-1": [32, 34, 49, 72, 76, 79, 146, 185, 260, 271, 403], "permittivity_that_each_adds": [0.22, 0.11, 0.02, 0.8, 1.3, 1.29, 0.46, 0.44, 2.12, 1.89, 1.27], "other_optical_frequencies_cm-1": [56, 72, 103, 122, 129, 155, 177, 292, 377, 387], "highest_polar_longitudinal_frequency_cm-1": 496}, "structure": {"cell": {"a": 5.969, "b": 6.017, "c": 10.331}, "sites": [["La", "4g", 0, 0.25, 0.3872], ["Au", "4e", 0.25, 0.25, 0], ["O", "4b", 0.25, 0, 0.5], ["Te", "4g", 0, 0.25, 0.7881]], "relaxed_in": "r²SCAN", "starting_structure": "a calculated one from the Open Quantum Materials Database"}, "ground_state": {"method": "r²SCAN", "program": "dft", "energy_above_hull_meV_per_atom": 51, "magnetic_order": "none"}, "notes_on_the_results": {"notes": ["The k-mesh may be coarse for the vibrations. It wasn't refined further, since a small error in their forces would change the static permittivity by under 4%.", "The least direct gap is only 1.30 eV in r²SCAN, whose gaps are usually too narrow, so the electronic permittivity and the figures that grow with it may be too large. In our tests r²SCAN's ε∞ was 7% above measurement in GaAs, but 29% in Cu₂O, whose band edge has d states.", "Of the 9.91 that the ions add to the mean permittivity, 2.12 comes from the vibration at 260 cm⁻¹ (kinetic energy 90% O), 1.89 from that at 271 cm⁻¹ (91% O) and 1.30 from that at 76 cm⁻¹ (54% La, 25% Au and 18% Te). The lowest vibration that adds 0.1 or more is at 32 cm⁻¹ (58% Au, 26% La and 13% Te), and adds 0.22. The polar vibrations' mean frequency, weighted by what each adds and taken over inverse squares, is 100 cm⁻¹.", "The lowest optical vibration's kinetic energy is 58% Au, 26% La and 13% Te, and the highest one's 92% O.", "The structure's symmetry forbids piezoelectricity.", "The remaining notes are on the crystal's structure and ground state.", "Without spin–orbit coupling, a narrow gap in r²SCAN of a compound of Sb, Te, Hg or Tl can be too wide as well as too narrow."]}, "run_times": {"this_property": ["r²SCAN DFPT Γ-point phonons, permittivity and Born charges with their ground state (8 atoms, 144 k-points, further k-points of its own for the field's response): 30 s on 16 vCPUs (AMD EPYC)."]}}